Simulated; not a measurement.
{"formula": "SrZnAsF", "space_group": "P4/nmm", "property": "point defect", "of": {"defect": "Al on Zn's site"}, "method": {"name": "HSE06 supercell at one k-point, with the atoms held where r²SCAN left them after a search in PBEsol, and corrected for its size", "program": "VASP 6.6.1, with our DFT code for the band gap and the permittivities, and pydefect 0.10.1 for the correction", "known_error": "Twenty donors' levels were 0.13 eV from measured ones on average, but the eight deeper than 0.1 eV were 0.3 off and the worst 1.2."}, "notes": ["Charges from +1 to −1 were calculated, in a supercell of 64 atoms whose images lie 11.6 Å apart. There, at one mean-value k-point, away from Γ, VASP relaxed eight defect structures with PBEsol, and then, with r²SCAN, the best at each charge that the defect held. A relaxation stops, often at its first step in the second functional, once it is predicted to gain under 4 meV more in the first or 8 meV in the second, and that gain is counted. One that runs out of steps may have up to 50 meV left. The size correction (after Kumagai and Oba) uses a static permittivity of 13.1 to 17.0 by axis.", "Only the nearest neighbours are listed, so longer bonds may be left out.", "A shallow level's depth isn't the hybrid's own, since the model takes its mass and permittivity from the study in r²SCAN."], "caution": "Some of these results are doubtful; see the notes after them.", "structure": {"origin_choice": 2, "cell": {"a": 4.099, "c": 9.124}, "sites": [["Sr", "2c", 0.25, 0.25, 0.3468], ["Zn", "2a", 0.75, 0.25, 0], ["As", "2c", 0.25, 0.25, 0.8318], ["F", "2b", 0.75, 0.25, 0.5]], "relaxed_in": "r²SCAN", "starting_structure": "a calculated one from the Materials Project"}, "values": {"host_band_gap_eV": 1.5, "stable_charges": [1, 0], "further_charges_may_be_stable": true, "transition_levels": [{"charges": "+1/0", "above_valence_band_eV": 1.49, "below_conduction_band_eV": 0.01, "kind": "shallow donor"}]}, "ground_state": {"method": "r²SCAN", "program": "our DFT code", "energy_above_hull_meV_per_atom": 0, "magnetic_order": "none"}, "notes_on_the_results": {"notes": ["VASP then ran HSE06 on two of the defect's structures and on the perfect cell, with the atoms held. Those are the states that were stable in r²SCAN or might become so, and the hybrid hasn't tested any other charge. The valence-band top is the perfect cell's highest level, moved by r²SCAN's step from its k-point to the true top, and the gap of 1.5 eV is HSE06's by our DFT code.", "As the Fermi level rises through the gap, the defect's charge goes from +1 to 0. (+1/0) is shallow: no deeper state of its electron was found, and a hydrogen-like model with a calculated band mass of 0.25 free-electron masses binds it by roughly 0.014 eV. No negative state was found to be stable in the gap.", "Counting from the valence-band top, the study from r²SCAN's energies, in the same gap, has (+1/0) shallow, about 0.014 eV from the conduction-band bottom by a hydrogen-like model.", "At a charge of +1, it has 4 As at 2.50 Å and 4 Zn at 2.96 Å, where Zn had 4 As at 2.56 Å and 4 Zn at 2.90 Å.", "In HSE06 some of the charge is in a band at a charge of 0, so that state is left out.", "At a charge of −1 the extra electrons spread widely from each of the search's usual starting structures that settled in PBEsol, whose conduction band lies too low. So three distorted starting structures were relaxed again at a k-point where that band lies 0.83 eV higher. The lowest structure that kept those electrons localised gave no such state back at the usual k-point, with its atoms held. A DX centre isn't ruled out.", "These further numbers aren't settled. A state at a charge of 0 isn't counted, since some of the charge is in a band. If it is counted, then by HSE06's own states, at +1 and 0, (+1/0) lies 0.08 eV inside the conduction band. The energy of so spread an electron depends on the cell. At its one k-point, the perfect crystal's lowest empty level lies 0.47 eV above the conduction-band bottom, and the electron gains up to 0.11 eV by exchange with itself.", "The remaining notes are on the crystal's structure and ground state.", "At its size, the gap in r²SCAN is typically 20 to 40% too narrow, by our tests, and can be under half the real one."]}, "run_times": {"this_property": ["Our DFT code, r²SCAN single point (8 atoms, 64 k-points): 6 s on 4 vCPUs (AMD EPYC).", "Our DFT code, HSE06 single point (8 atoms, 147 k-points): 24 s on 16 vCPUs (AMD EPYC).", "Our DFT code, r²SCAN single point with band energies (8 atoms, 128 k-points, bands at 4 k-points): 12 s on 4 vCPUs (Intel Xeon).", "Our DFT code, r²SCAN DFPT Γ-point phonons, permittivity and Born charges with their ground state (8 atoms, 144 k-points, 1,152-point k-mesh for the density and further k-points of its own for the field's response): 74 s on 16 vCPUs (AMD EPYC).", "pydefect, finite-size charge corrections, 9 runs: 2 s each on 4 vCPUs (Intel Xeon), summing to 18 s.", "Its runs, timed or not, include those on the perfect crystal, and the semilocal search for the defect's structures."]}}